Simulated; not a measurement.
{"formula": "Ac2O2Se", "space_group": "P-3m1", "property": "electric field gradients and quadrupole couplings", "method": {"name": "r²SCAN", "program": "dft", "known_error": "In our tests on 74 crystals, 83 quadrupole couplings of various elements lay typically 10% from the measured ones, and within 25% four times in five, though small ones can be far off."}, "notes": ["The gradients are for atoms at rest. Vzz is the tensor's principal value of largest size. A coupling is the size of eQVzz/h, for the isotope's tabulated quadrupole moment Q (Stone, IAEA, INDC(NDS)-0833, 2021).", "We haven't compared a gradient at Ac with measurement, so the known error doesn't cover it.", "The values leave out spin–orbit coupling.", "The remaining notes are on the crystal's structure and ground state.", "The gap in r²SCAN is typically 20 to 30% too narrow, by our tests.", "With spin–orbit coupling a gap in r²SCAN is usually too narrow, so it needn't be nearer the real one than the gap without."], "caution": "The crystal's structure or ground state is in some doubt; see the notes after the results.", "structure": {"cell": {"a": 4.244, "c": 7.423}, "sites": [["Ac", "2d", "1/3", "2/3", 0.2869], ["O", "2d", "1/3", "2/3", 0.6232], ["Se", "1a", 0, 0, 0]], "relaxed_in": "r²SCAN", "starting_structure": "a guess, made by putting other elements into another crystal's structure, and relaxing or resizing it with learned potentials"}, "values": {"sites": {"Ac": {"Vzz_1e21_V_per_m2": -3.95, "asymmetry": 0.0}, "O": {"Vzz_1e21_V_per_m2": -1.28, "asymmetry": 0.0, "Vzz_axis": "along c (towards a neighbouring Ac)", "isotope": "17O", "quadrupole_coupling_size_MHz": 0.795, "highest_NQR_line_MHz": 0.239}, "Se": {"Vzz_1e21_V_per_m2": 4.28, "asymmetry": 0.0}}}, "ground_state": {"method": "r²SCAN", "program": "dft", "energy_above_hull_meV_per_atom": 8, "magnetic_order": "none"}, "notes_on_the_results": {"notes": ["By Löwdin's projections, O's p orbital along the axis of Vzz holds 1.63 electrons, and the two across it 1.61 each on average. These counts move charge from anions to cations, so they compare only between sites with like neighbours, and to about 0.03 electron. In our tests an imbalance of under 0.2 electron followed the gradient poorly.", "The remaining notes are on the crystal's structure and ground state.", "The crystal lies 8 meV per atom above another structure of this formula, one from our own calculations in space group I4/mmm."]}, "run_times": {"this_property": ["r²SCAN single point with electric field gradients (5 atoms, 375 k-points): 4 s on 4 vCPUs (AMD EPYC).", "r²SCAN single point (5 atoms, 375 k-points): 11 s on 4 vCPUs (Intel Xeon).", "Together these used 60 vCPU-seconds."]}}